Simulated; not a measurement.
{"formula": "Ag3Au4", "space_group": "I4/mmm", "property": "Bader charges", "method": {"name": "r²SCAN, with Bader's analysis of the density", "program": "our DFT code", "known_error": "In our tests on over 100 crystals, our DFT code's and VASP's mean charges of an element differed by 0.01 e in the median, and by about 0.3 e at most, in perchlorates, where our DFT code's match a calculation with all the electrons."}, "notes": ["Sites are numbered by element in the order of the structure's list, and are given only where an element's atoms differ by 0.05 e or more.", "A Bader charge is not an oxidation state: in a salt it's usually smaller, and in an alloy it also counts how the atoms share the space.", "Our own script averages the atoms' charges, and gives any maximum of the density on a bond between two like atoms of a non-metal or metalloid to those atoms.", "Electrons between the atoms, as in an electride, count as an atom's unless the density has a maximum there.", "The values leave out spin–orbit coupling."], "values": {"mean_charges_e": {"Ag": 0.21, "Au": -0.16}, "charges_of_unlike_sites_e": {"Ag1": 0.28, "Ag2": 0.18}, "mean_basin_volumes_Å3": {"Ag": 16.0, "Au": 18.8}}, "structure": {"cell": {"a": 3.468, "c": 20.497}, "sites": [["Ag", "2a", 0, 0, 0], ["Ag", "4e", 0, 0, 0.2859], ["Au", "4e", 0, 0, 0.1433], ["Au", "4e", 0, 0, 0.4287]], "relaxed_in": "r²SCAN", "starting_structure": "a calculated one from the Alexandria database"}, "ground_state": {"method": "r²SCAN", "program": "our DFT code", "energy_above_hull_meV_per_atom": 43, "magnetic_order": "none"}, "notes_on_the_results": {"notes": ["The remaining notes are on the crystal's structure and ground state.", "Another structure of this formula, one from Alexandria in space group Immm, lies 41 meV per atom below the crystal."]}, "run_times": {"this_property": ["Our DFT code, r²SCAN single point with Bader charges (7 atoms, 800 k-points): 18 s on 4 vCPUs (AMD EPYC)."]}}